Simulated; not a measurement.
{"formula": "CdTiO3", "space_group": "Pna2_1", "property": "refractive index and optical absorption", "method": {"name": "r²SCAN by independent particles, moved to HSE06's gap, without excitons, local fields, phonons or spin–orbit coupling", "program": "dft", "known_error": "In our tests on 54 crystals with direct gaps over 1.2 eV, it missed the refractive index measured below the gap by 3% on average, while Abbe numbers were about a quarter too high, and absorption near the edge was often only half the measured."}, "notes": ["The onsets share the error of HSE06's gap. In our tests on 25 oxides of early transition metals to which it gave 2 to 4 eV, HSE06 missed the measured gap, mostly an edge of absorption, by 0.4 eV on average, and was usually too wide.", "The remaining notes are on the crystal's structure and ground state.", "A real form can lie above another if it is made at high pressure or temperature. DFT can also misrank two forms, as r²SCAN puts rutile above anatase, and hcp Co above bcc.", "The gap in r²SCAN is typically 20 to 30% too narrow, by our tests."], "caution": "The crystal's structure or ground state is in some doubt; see the notes after the results.", "structure": {"cell": {"a": 5.428, "b": 5.302, "c": 7.67}, "sites": [["Cd", "4a", 0.0396, 0.0103, 0], ["Ti", "4a", 0.0072, 0.499, 0.2517], ["O", "4a", 0.0295, 0.4071, 0.4883], ["O", "4a", 0.1926, 0.8021, 0.2872], ["O", "4a", 0.2157, 0.7951, 0.6902]], "relaxed_in": "r²SCAN", "starting_structure": "a calculated one from the Materials Project"}, "values": {"refractive_index_at_long_wavelengths": 2.33, "electronic_permittivity": 5.42, "refractive_index_at_589_nm": 2.42, "refractive_index_at_589_nm_by_polarisation": {"along a": 2.42, "along b": 2.44, "along c": 2.41}, "birefringence_at_long_wavelengths": 0.031, "birefringence_at_589_nm": 0.038, "abbe_number": 19, "onset_of_direct_absorption_at_1_per_μm_eV": 4.15, "onset_above_band_gap_eV": 0.17, "onset_of_direct_absorption_at_10_per_μm_eV": 4.33, "direct_absorption_at_589_nm_per_μm": 0, "efficiency_of_an_ideal_solar_cell_0.5_μm_thick_by_direct_absorption_percent": 0.0}, "ground_state": {"method": "r²SCAN", "program": "dft", "energy_above_hull_meV_per_atom": 26, "magnetic_order": "none"}, "notes_on_the_results": {"notes": ["Every transition is moved up by 1.12 eV, which makes the least direct gap 3.98 eV, as in HSE06. That is also its band gap.", "The transition across r²SCAN's least direct gap, at Γ, is weak: its Kane energy 2|p|²/m is 0.02 eV, as a mean over polarisations (0.02 along a, 0.00 along b and 0.04 along c). That is summed over the 2 transitions within about 0.03 eV of the lowest. The first transition at that point whose mean Kane energy is 1 eV or more lies 0.33 eV higher.", "Some polarisation reaches 1 per μm at 4.12 eV, and at 4.26 eV all of them do, a spread of 0.14 eV. By axis, it is first reached at 4.23 eV along a, 4.12 eV along b and 4.26 eV along c.", "Up to 11 eV, the mean ε₂, smoothed by 0.1 eV, has a peak of 9.7 at 5.5 eV.", "The remaining notes are on the crystal's structure and ground state.", "The crystal lies 26 meV per atom above another structure of this formula, one from the Materials Project in space group R-3."]}, "run_times": {"this_property": ["HSE06 single point with band energies (20 atoms, 54 k-points, bands at 7 k-points): 20 s on 16 vCPUs (AMD EPYC 9R45).", "r²SCAN single point with independent-particle optics (20 atoms, 90 k-points, 172 bands, k·p interpolation between the k-points): 95 s on 4 vCPUs (AMD EPYC).", "r²SCAN single point with independent-particle optics (20 atoms, 90 k-points, 1 k-point for the optics, 50 empty bands): 32 s on 4 vCPUs (AMD EPYC).", "Together these used 14 vCPU-minutes."]}}